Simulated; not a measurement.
{"what": "The least recoil energy that knocks WCl off a surface, as in sputtering and in the ion step of plasma atomic layer etching", "surface": "bare W(110), then modified (added Cl: 1 in the cell, or 1.2 per nm²)", "kick": "It's given to the group WCl, led by its W, with ligands that it shared with its neighbours, along the outward normal. All its atoms get the same velocity, whereas a real collision usually hits one. Of a recoil of the W alone, only 84% would be the motion of the group as a whole, so its threshold could be quite different.", "series": "Other records change the material, its ending, the modifier, its coverage, the kicked atoms or the angle.", "method": "Born–Oppenheimer molecular dynamics in plane-wave PAW DFT, with r²SCAN in VASP, a cutoff of 400 eV and no dipole correction. It has a shifted 2×2 mesh, Gaussian smearing of 0.2 eV, whose free energy it follows, and the PAW files Cl and W.", "search": "The kicked atoms are given one common velocity, and the rest start still, at 0 K. Velocity Verlet moves them on VASP's forces, with no thermostat and a time step that keeps each move under about 0.1 Å. As bonds stretch, the electrons are solved again from spin-polarised starts, and a lower state is taken. A trial near the threshold then goes back to about where that state became the lower. The energy that it still gains is added to the outward motion of the kicked atoms and their ligands. A trial ends once the leading atom has turned back, or has come clear, with whatever it carries, by 2.5 Å more than the covalent radii's sum and at least 4 Å, or by 0.8 Å less once it's over the whole slab and pulled by under 0.2 eV/Å. One that does neither in 1.6 ps or 700 steps, or that nears the slab's next image, counts as not leaving. One that is clear counts as leaving if it has energy to spare. That is its kinetic energy along the normal, less the binding that remains and the numerical drift of the total energy, of which a hot molecule, or one with atoms that weren't kicked, is charged only its rise's share. The binding comes from the slab and the fragment calculated apart, each neutral and as it stands. Kicks are tried until one that takes it off and one that doesn't lie within 6%. That assumes that a stronger kick never does less, which can fail where the atom runs into others or can take them with it. Where that seemed likely, a weaker kick was tried too.", "limits": "This is one site and one direction, and counts only the first flight. What leaves is taken to be neutral, and the electrons stay in their lowest state that was found. Their total spin is free to change, which a real flight may be too quick for, and would then cost more. There are no vibrations, which would spread the threshold, and no spin–orbit coupling, which would lower it for a heavy open-shell atom. It isn't the ion energy at which sputtering begins, since an ion passes on only part of its energy, and that has to be turned outwards.", "check_against_measurements": "Three thresholds in r²SCAN were checked against electron-beam damage. A threshold's largest part is the energy to free an atom, which was checked by 24 elements' cohesive energies, without zero-point or spin–orbit terms. In r²SCAN those are a mean of 0.36 eV (6%) off, and the differences between elements 0.51 eV (25%), of which 94% have the right sign. The three thresholds meet the marks that were set beforehand, but those differences miss theirs, of 20%, so a comparison between elemental solids is rough. W's own cohesive energy is 8.06 eV, 9.4% under the measured one (Kittel, 2005). Its bonds to other elements weren't checked.", "slab": "W₆₀Cl, over 85 Å². The slab was cut from the bulk crystal, with 5 atomic layers. The lowest 2 are held at the bulk's places. The modified layer is the lowest, in r²SCAN+rVV10 in our DFT code, of those that learned potentials proposed after 6,798 trial structures. A plasma leaves a layer that is less ordered, and often thicker. Its lattice is r²SCAN+rVV10's, from our DFT code. Its free atoms were relaxed in r²SCAN in VASP, to a largest force of 0.03 eV/Å.", "threshold_in_r²SCAN": {"eV": 11.6, "between_eV": [11.33, 11.95], "found": "as the middle of those two kicks, to within 2.7%", "the_W_leaves_just_above_it_as": "WCl", "ratio_to_the_frozen_removal_energy": 1.08}, "the_kicked_atoms": {"about": "In r²SCAN, before the kick. Bonds are judged by distance, up to 1.25 times the covalent radii's sum, but none is counted between a compound's cations, and only one for an H on a non-metal. Bader's charges scatter by about 0.1 e between like atoms.", "kicked_mass_Da": 219.3, "depth_of_the_W_under_the_highest_atom_Å": 1.91, "bonds_to_the_rest_Å": {"W–W": [2.69, 2.69, 2.7, 2.77, 2.78, 2.83, 3.09, 3.13, 3.14, 3.18], "Cl–W": [2.49, 2.58]}, "bonds_within_the_group_Å": {"W–Cl": [2.6]}, "Bader_charges_e": {"the_kicked_W": 0.09, "the_whole_group": -0.51, "mean_of_the_atoms_that_hold_it": {"W": 0.03}}}, "frozen_removal_energy": {"about": "The energy to take the kicked atoms far away with every atom frozen, theirs and the slab's, as single points on the r²SCAN structure. The slab and the free atoms are each neutral, and each the lowest that a few starting spins led to. The other methods start from r²SCAN's electronic states, and only rVV10 has long-range dispersion. Nothing relaxes, so it's more than a desorption energy.", "eV": {"r²SCAN": 10.79, "r²SCAN+rVV10": 11.33, "PBEsol": 12.08, "RPBE": 9.65}, "the_methods": "agree that it costs energy", "spread_eV": 2.43, "spread_%_of_r²SCAN's": 22.6, "moments_in_r²SCAN_μB": {"free WCl": 5, "the slab that is left": 0.0}}, "trials_in_r²SCAN": [{"kick_eV": 11.33, "outcome": "the W turned back", "after_fs": 337, "steps_calculated": 95, "highest_rise_of_the_group's_centre_Å": 3.53, "gained_by_changes_of_spin_state_eV": 0.6, "drift_of_the_total_energy_%_of_the_kick": -0.8}, {"kick_eV": 11.95, "outcome": "WCl leaves", "after_fs": 372, "steps_calculated": 99, "highest_rise_of_the_group's_centre_Å": 4.59, "kinetic_energy_along_the_normal_eV": 0.16, "binding_that_remains_eV": 0.16, "spare_eV": 0.05, "gained_by_changes_of_spin_state_eV": 0.01, "drift_of_the_total_energy_%_of_the_kick": -0.9}, {"kick_eV": 12.61, "outcome": "WCl leaves", "after_fs": 288, "steps_calculated": 82, "highest_rise_of_the_group's_centre_Å": 4.75, "kinetic_energy_along_the_normal_eV": 0.77, "binding_that_remains_eV": 0.13, "spare_eV": 0.67, "gained_by_changes_of_spin_state_eV": 0.01, "drift_of_the_total_energy_%_of_the_kick": -0.4}, {"kick_eV": 15.4, "outcome": "WCl leaves", "after_fs": 207, "steps_calculated": 72, "highest_rise_of_the_group's_centre_Å": 5.04, "kinetic_energy_along_the_normal_eV": 3.63, "binding_that_remains_eV": 0.1, "spare_eV": 3.59, "gained_by_changes_of_spin_state_eV": 0.04, "drift_of_the_total_energy_%_of_the_kick": -0.4}], "the_slowest_flight_that_left": {"about": "In r²SCAN, after the kick of 11.95 eV. The rise, the kinetic energy and the pull are along the normal, for the centre of mass of the kicked atoms with any ligands that hung on them, less any that have broken away. Their moment is that within the PAW spheres, which hold only part of it.", "columns": ["fs", "rise_Å", "kinetic_energy_eV", "the_cell's_potential_energy_eV", "pull_back_eV_per_Å", "moment_μB"], "rows": [[16.49, 0.52, 10.61, 1.32, 3.84, 0.0], [34.4, 1.04, 8.72, 3.0, 3.45, 0.0], [53.82, 1.55, 6.8, 4.54, 4.22, 0.0], [74.73, 2.03, 5.07, 6.23, 3.36, 2.44], [100.56, 2.52, 3.45, 7.56, 3.13, 3.2], [135.76, 3.06, 1.94, 9.15, 2.44, 3.56], [175.95, 3.5, 1.01, 9.86, 1.7, 3.57], [242.75, 4.0, 0.39, 10.14, 0.75, 3.88], [349.92, 4.5, 0.17, 10.31, 0.24, 3.91]], "hardest_pull_eV_per_Å": 4.31, "at_a_rise_of_Å": 1.64, "as_WCl_comes_clear": {"angle_from_the_normal_deg": 18, "kinetic_energy_of_its_sideways_motion_eV": 0.02, "kinetic_energy_of_its_rotation_and_vibration_eV": 0.55, "kinetic_energy_of_the_slab_eV": 0.67, "largest_move_of_an_atom_of_the_slab_Å": 0.19}}, "tests_of_the_method": {"The frozen removal energy in r²SCAN on a shifted 4×4 mesh": {"eV": 10.88, "difference_eV": 0.09, "difference_%": 0.9}}, "structure": {"about": "In Å, with atoms counted from 0.", "cell": [[10.485, 0.0, 0.0], [-3.813, 8.088, 0.0], [0.0, 0.0, 24.8]], "symbols": ["W", "W", "W", "W", "W", "W", "W", "W", "W", "W", "W", "W", "W", "W", "W", "W", "W", "W", "W", "W", "W", "W", "W", "W", "W", "W", "W", "W", "W", "W", "W", "W", "W", "W", "W", "W", "W", "W", "W", "W", "W", "W", "W", "W", "W", "W", "W", "W", "W", "W", "W", "W", "W", "W", "W", "W", "W", "W", "W", "W", "Cl"], "positions": [[-0.477, 4.718, 2.0], [0.0, 7.414, 2.0], [1.43, 0.674, 2.0], [1.906, 3.37, 2.0], [2.383, 6.066, 2.0], [4.289, 2.022, 2.0], [4.766, 4.718, 2.0], [5.242, 7.414, 2.0], [6.672, 0.674, 2.0], [7.149, 3.37, 2.0], [-2.86, 6.066, 2.0], [-0.953, 2.022, 2.0], [0.953, 5.392, 4.235], [5.242, 0.0, 4.235], [2.86, 1.348, 4.235], [3.336, 4.044, 4.235], [3.813, 6.74, 4.235], [5.719, 2.696, 4.235], [6.196, 5.392, 4.235], [0.0, 0.0, 4.235], [8.102, 1.348, 4.235], [-1.906, 4.044, 4.235], [-1.43, 6.74, 4.235], [0.477, 2.696, 4.235], [2.384, 6.066, 6.473], [6.674, 0.67, 6.471], [4.292, 2.022, 6.471], [4.765, 4.719, 6.467], [5.242, 7.413, 6.473], [7.149, 3.368, 6.469], [-2.86, 6.065, 6.462], [1.431, 0.675, 6.464], [-0.953, 2.022, 6.464], [-0.477, 4.72, 6.464], [0.0, 7.415, 6.464], [1.907, 3.37, 6.463], [3.814, 6.74, 8.72], [8.105, 1.341, 8.715], [5.723, 2.69, 8.699], [6.199, 5.394, 8.706], [0.014, -0.001, 8.693], [-1.908, 4.044, 8.695], [-1.429, 6.74, 8.699], [2.863, 1.351, 8.696], [0.476, 2.695, 8.698], [0.947, 5.379, 8.694], [5.246, -0.009, 8.718], [3.33, 4.046, 8.707], [5.272, 7.388, 10.88], [-0.942, 2.038, 10.83], [7.162, 3.356, 10.854], [-2.878, 6.061, 10.848], [1.417, 0.678, 10.831], [-0.463, 4.724, 10.839], [-0.02, 7.403, 10.833], [4.289, 1.999, 10.851], [1.918, 3.387, 10.852], [2.395, 6.039, 10.886], [6.644, 0.729, 10.882], [4.79, 4.656, 10.836], [7.32, -0.71, 12.793]], "held_atoms": [0, 1, 2, 3, 4, 5, 6, 7, 8, 9, 10, 11, 12, 13, 14, 15, 16, 17, 18, 19, 20, 21, 22, 23], "kicked_atoms": [48, 60], "direction_of_the_kick": [0, 0, 1], "moves_of_over_0.2_Å_by_the_end_of_the_trial_at_11.95_eV": {"W 48": [-0.84, 0.2, 4.87], "Cl 60": [3.03, 0.16, 3.14]}}, "run_times": ["r²SCAN relaxation in VASP (61 atoms): 1,212 s on 32 vCPUs (AMD EPYC).", "single point in VASP (r²SCAN), 7 runs (59 to 61 atoms): 229 to 924 s each on 32 vCPUs (AMD EPYC).", "single points of a free atom or molecule in VASP, in several spin states (r²SCAN), 4 runs (2 atoms): 145 to 322 s each on 16 vCPUs (AMD EPYC).", "a leg of a r²SCAN trajectory in VASP, 18 runs (61 atoms): 3,334 to 10,504 s each on 32 vCPUs (AMD EPYC, Intel Xeon).", "single points in VASP (r²SCAN, r²SCAN+rVV10, PBEsol, RPBE), 2 runs (59 to 61 atoms): 328 to 704 s each on 32 vCPUs (Intel Xeon).", "single points of a free atom or molecule in VASP, in several spin states (r²SCAN, r²SCAN+rVV10, PBEsol, RPBE) (2 atoms): 308 s on 16 vCPUs (AMD EPYC).", "r²SCAN single point in VASP, with Bader's charges by critic2 (61 atoms): 252 s on 32 vCPUs (Intel Xeon)."]}